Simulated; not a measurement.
{"formula": "Ti5FeRu4", "space_group": "P4/mmm", "property": "relaxed structure and formation energy", "method": {"name": "r²SCAN", "program": "dft", "known_error": "On magnetic metals in our tests, it missed measured formation enthalpies by 0.08 eV per atom and volumes by 2% on average. Its competing phases and elements may have used any of our builds. Put on one zero, their energies agreed within 0.13 meV per atom in nine of ten, but about one magnetic run in fifty ended in another state."}, "notes": ["A learned potential took the relaxation's first steps, and DFT finished it. No distortion of lower symmetry was looked for, except any that an order of spins or orbitals brings, so the crystal may be unstable against one.", "The hull is built from a list of measured and predicted phases of these elements, in the same method. Most of those were relaxed by a learned potential and then loosely by DFT, which in a few left the potential's cell as it was.", "In our tests the cohesive energies of 22 transition metals missed by 0.4 eV per atom on average, and a compound carries its elements' errors in proportion.", "The states at the Fermi level are averaged over about 0.1 eV.", "A label such as Ti1 counts that element's sites, in the structure's order.", "The formation energy is relative to ω-Ti (lower in r²SCAN than its usual form), ferromagnetic bcc Fe and hcp Ru.", "Our list of phases has no other structure of this formula, so none was compared.", "r²SCAN puts the magnetic metals Cr, Fe and Co too low in energy beside many of their compounds, so one that has been made can seem unstable, most of all where that element is among its competing phases. In our tests, the formation energies of CoSb, Co₂P, Zr₂Co, HfCo₂, FeGe, FeSi and Cr₃Si lay about 0.1 to 0.2 eV per atom above measured ones, but those of Pt's alloys with Cr or Fe (CrPt₃, FePt, FePt₃ and Fe₃Pt) lay about as far below.", "r²SCAN can give a metal moments that are too large, or that the real one lacks, and can choose the wrong order."], "caution": "Some of these results are doubtful; see the notes after them.", "values": {"formation_energy_eV_per_atom": -0.713, "energy_above_hull_meV_per_atom": 4, "cohesive_energy_eV_per_atom": 6.04, "band_gap_eV": 0.0, "states_at_fermi_level_per_eV_per_atom": 0.26, "unenhanced_sommerfeld_coefficient_mJ_per_K2_per_mol_of_atoms": 0.62, "density_g_per_cm3": 8.2, "volume_Å3_per_atom": 14.17, "magnetic_order": "antiferromagnetic", "kind_of_order_is_decided_in_this_method": false, "net_moment_μB_per_formula_unit": 0.0, "dimensions_of_bonding": 3, "is_polar": false, "nearest_neighbours_Å": {"Ti–Fe": 2.6, "Ti–Ru": 2.64}, "neighbours": {"Ti1": "8 Ru at 2.65 Å and 6 Ti (4 at 3.05 and 2 at 3.08 Å)", "Ti2": "8 Ru (4 at 2.64 and 4 at 2.66 Å) and 6 Ti (4 at 3.05, 1 at 3.07 and 1 at 3.08 Å)", "Ti3": "4 Fe at 2.60 Å, 4 Ru at 2.66 Å and 6 Ti (1 at 2.90, 4 at 3.05 and 1 at 3.07 Å)", "Fe": "8 Ti at 2.60 Å, 2 Ru at 3.00 Å and 4 Fe at 3.05 Å", "Ru1": "8 Ti (4 at 2.65 and 4 at 2.66 Å) and 6 Ru (4 at 3.05 and 2 at 3.07 Å)", "Ru2": "8 Ti (4 at 2.64 and 4 at 2.66 Å), 1 Fe at 3.00 Å and 5 Ru (4 at 3.05 and 1 at 3.07 Å)"}, "lowest_mixture_of_other_formulas": [{"formula": "TiRu", "space_group": "Pm-3m", "share_of_atoms": 0.8, "formation_energy_eV_per_atom": -0.839, "structure_is_from": "the Materials Project"}, {"formula": "TiFe", "space_group": "Pm-3m", "share_of_atoms": 0.2, "formation_energy_eV_per_atom": -0.228, "structure_is_from": "the Materials Project"}], "energy_above_that_mixture_meV_per_atom": 4}, "structure": {"cell": {"a": 3.052, "c": 15.207}, "sites": [["Ti", "1a", 0, 0, 0], ["Ti", "2g", 0, 0, 0.2027], ["Ti", "2g", 0, 0, 0.4048], ["Fe", "1d", 0.5, 0.5, 0.5], ["Ru", "2h", 0.5, 0.5, 0.101], ["Ru", "2h", 0.5, 0.5, 0.3029]], "relaxed_in": "r²SCAN", "before_relaxation": {"source": "a calculated one from the Alexandria database", "space_group": "P4/mmm", "cell": {"a": 3.063, "c": 15.283}, "sites": [["Ti", "1a", 0, 0, 0], ["Ti", "2g", 0, 0, 0.203], ["Ti", "2g", 0, 0, 0.4054], ["Fe", "1d", 0.5, 0.5, 0.5], ["Ru", "2h", 0.5, 0.5, 0.1013], ["Ru", "2h", 0.5, 0.5, 0.3039]]}}, "notes_on_the_results": {"notes": ["The magnetic order is undecided, since the lowest states are too close to rank with confidence.", "Its electrons could fill whole bands, but these overlap the next by at least 1.21 eV."]}, "run_times": {"relaxation_and_ground_state": ["The learned potential PET-OMat, first guess at the structure, which DFT may not use (10 atoms): 8 s on 4 vCPUs (AMD EPYC).", "r²SCAN single point, 3 runs (10 atoms, spin-polarised): from 20 s (64 k-points) to 1.7 min (324 k-points, light settings) on 4 vCPUs (AMD EPYC), summing to 2.9 min.", "r²SCAN single point, 3 runs (spin-polarised, light settings): from 37 s (20 atoms, 200 k-points) to 3.5 min (40 atoms, 128 k-points) on 16 vCPUs (AMD EPYC), summing to 4.7 min.", "r²SCAN relaxation, 2 runs (spin-polarised): 19 s (10 atoms, 288 k-points, 5 steps) and 59 s (20 atoms, 338 k-points, 4 steps) on 16 vCPUs (AMD EPYC).", "r²SCAN single point, 5 runs (10 atoms, light settings): from 9 s (324 k-points) to 24 s (512 k-points, spin-polarised) on 4 vCPUs (AMD EPYC), summing to 90 s.", "r²SCAN single point, 11 runs (spin-polarised): from 9 s (20 atoms, 162 k-points, light settings) to 72 s (40 atoms, 128 k-points, light settings) on 16 vCPUs (AMD EPYC), summing to 5.1 min.", "r²SCAN single point with band energies (20 atoms, 338 k-points, bands at 120 k-points, spin-polarised): 67 s on 16 vCPUs (AMD EPYC).", "Together these used 3.6 vCPU-hours."]}}